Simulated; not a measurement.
{"formula": "Mn2SnO4", "space_group": "Pbam", "property": "band gap", "method": {"name": "HSE06, without phonons or spin–orbit coupling, but for the values that name the coupling", "program": "dft", "known_error": "In our tests on eight chalcogenides of divalent manganese, HSE06 missed the measured gap by 0.3 eV on average, and was about 1 eV too narrow in the one oxide."}, "notes": ["Whether the gap is direct is judged in the zone of the magnetic cell, which is twice as large as the crystal's primitive cell and folds its bands.", "That is with the moments along c, and is only an estimate, since a magnet's band edges may be other states in the two methods.", "The remaining notes are on the crystal's structure and ground state.", "r²SCAN+U can choose the wrong magnetic order, or give one to a crystal that really has none."], "caution": "The crystal's structure or ground state is in some doubt; see the notes after the results.", "values": {"band_gap_eV": 1.97, "gap_type": "direct", "least_direct_gap_eV": 1.97, "band_gap_with_spin_orbit_eV": 1.97, "sizes_of_the_largest_moments_within_atomic_spheres_μB": {"Mn": 4.2}}, "structure": {"cell": {"a": 5.352, "b": 9.669, "c": 3.121}, "sites": [["Mn", "4g", 0.0553, 0.3209, 0], ["Sn", "2b", 0, 0, 0.5], ["O", "4g", 0.2452, 0.0431, 0], ["O", "4h", 0.1485, 0.8039, 0.5]], "relaxed_in": "r²SCAN+U (U = 1.7 eV on Mn)", "starting_structure": "a calculated one from the Alexandria database"}, "ground_state": {"method": "r²SCAN+U", "program": "dft", "energy_above_hull_meV_per_atom": 8, "band_gap_eV": 1.09, "band_gap_with_spin_orbit_eV": 1.1, "magnetic_order": "antiferromagnetic"}, "notes_on_the_results": {"notes": ["Spin–orbit coupling doesn't change the gap in r²SCAN+U on this structure, and so is taken not to change HSE06's.", "The remaining notes are on the crystal's structure and ground state.", "The crystal lies 8 meV per atom above another structure of this formula, one from the Materials Project in space group Imma.", "In rougher runs, whose k-points may differ, another magnetic order lies only 1.7 meV per Mn above the one that is given, and has a gap in r²SCAN+U that is about 0.8 eV wider."]}, "run_times": {"this_property": ["HSE06 single point with band energies (28 atoms, 24 k-points, bands at 2 k-points, spin-polarised): 97 s on 16 vCPUs (Intel Xeon)."]}}